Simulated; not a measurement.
{"formula": "Ba3Pd2Zn4", "space_group": "C2/m", "property": "orbital make-up of the electronic states", "method": {"name": "r²SCAN, with Löwdin's projections of the states", "program": "our DFT code", "known_error": "In our tests on 61 crystals, our DFT code and VASP agreed within 0.05 eV on a centre and 1 point on a share nine times in ten, but another choice of orbitals often changes a share by 10 to 60% of itself, and typically moves a centre by 0.1 eV, or by 0.3 for an early metal's d and 0.7 for a metal's p."}, "notes": ["Our DFT code projects the states on free atoms' orbitals, made orthogonal by Löwdin's method, and our own script averages over energy, so counts and shares are approximate.", "A shell's centre is the mean energy of the middle 80% of its filled states, over all its element's atoms, and its marks are the means around their 10% and 90% points. Its count includes its share of the bonds, so a formally empty shell has one too.", "In our tests against measurement (in arXiv:1505.05245 and arXiv:2007.11150), r²SCAN put the d states of Zn and Cd 1.6 to 3.2 eV too high.", "Energies are from the Fermi level, and states are counted down to −12 eV, or −17 for Ba 5p and Zn 3d. A shell may have gaps between its marks, so its centre is a mean and needn't be a level. Weight in a distant band can pull a mark far out, and the centre too.", "Densities of states are of both spins, and are converged to about 5%, except beside narrow peaks and in dips. Those at the Fermi level are averaged over about 0.1 eV, so beside a steep edge they take in its tail.", "The empty d shell of Ba is projected on for the shares, and not for the counts.", "The d shell of Ba is wide enough to take in part of the neighbours' states, so its weight at the Fermi level can be too high.", "These states are calculated without spin–orbit coupling, which would split Ba 5p."], "caution": "Some of these results are doubtful; see the notes after them.", "structure": {"cell": {"a": 12.169, "b": 4.474, "c": 9.132, "beta": 100.37}, "sites": [["Ba", "2a", 0, 0, 0], ["Ba", "4i", 0.3315, 0, 0.3404], ["Pd", "4i", 0.3883, 0, 0.7243], ["Zn", "4i", 0.0536, 0, 0.3802], ["Zn", "4i", 0.2772, 0, 0.9401]], "relaxed_in": "r²SCAN", "starting_structure": "a calculated one from the Alexandria database"}, "values": {"filled_shells": {"Ba 5p": {"electrons_per_atom": 6.0, "centre_eV": -13.94, "lower_mark_eV": -14.1, "upper_mark_eV": -13.8}, "Pd 4d": {"electrons_per_atom": 9.7, "centre_eV": -2.81, "lower_mark_eV": -3.6, "upper_mark_eV": -2.3}, "Zn 3d": {"electrons_per_atom": 10.0, "centre_eV": -7.47, "lower_mark_eV": -7.7, "upper_mark_eV": -7.3}}, "states_at_the_fermi_level_per_eV_per_atom": 0.68, "mean_states_per_eV_per_atom_in_ranges_from_the_fermi_level": {"−1.5 to 0 eV": 0.37, "−0.3 to 0 eV": 0.6, "0 to 0.3 eV": 0.68, "0 to 1.5 eV": 0.86}, "shares_at_the_fermi_level_percent": {"Ba 5d": 48, "Pd 4d": 5, "the rest": 47}, "states_at_the_fermi_level_per_eV_per_atom_of_its_element": {"Ba 5d": 0.98, "Pd 4d": 0.14, "Zn 3d": 0.006}}, "ground_state": {"method": "r²SCAN", "program": "our DFT code", "energy_above_hull_meV_per_atom": 33, "magnetic_order": "none"}, "notes_on_the_results": {"notes": ["Within 1.5 eV of the Fermi level the density of states, per eV and atom and averaged over about 0.1 eV, is highest (1.15) at +0.95 eV. Within 1.5 eV of the Fermi level it is lowest (0.27) at −0.65 eV.", "The rest of the states lies in shells that aren't named, such as most elements' outer s, or in no orbital, as between the atoms. At the Fermi level it is so large that the named shells are a poor description. Most metals' empty p shells aren't projected on, so their neighbours' counts and shares take in part of that weight."]}, "run_times": {"this_property": ["Our DFT code, r²SCAN single point with density of states, 2 runs (9 atoms, 324 k-points, 2,048-point k-mesh for the density of states): 67 to 74 s each on 16 vCPUs (AMD EPYC).", "Of these, the runs added for the analysis of the shells (methods run: r²SCAN) used 18 vCPU-minutes.", "Of these, the runs added for the analysis of the Fermi level (methods run: r²SCAN) used 20 vCPU-minutes.", "A calculation may also rest on runs that weren't added for it."]}}